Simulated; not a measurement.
{"formula": "InAs", "space_group": "F-43m", "property": "the electronic permittivity and Born charges in a chosen functional, on the same structure", "method": {"name": "the electrons' response, starting from the crystal as relaxed in r²SCAN+rVV10", "program": "our DFT code", "settings": {"functional": "hse06"}, "run_in": "HSE06", "as_run": ["Our DFT code calculated the response to a field by perturbation theory in HSE06, on the structure from r²SCAN+rVV10."], "by_quantity": ["birefringence: HSE06, on the structure from r²SCAN+rVV10, of the electrons alone, at long wavelengths; in size", "electronic permittivity: HSE06, on the structure from r²SCAN+rVV10", "refractive index: HSE06, on the structure from r²SCAN+rVV10, of the electrons alone, at long wavelengths"], "in_general": "Perturbation theory in the chosen functional, with no U, gives the electrons' response to a uniform field, with local fields and exchange and correlation. The structure and magnetic order stay the ground state's, so a difference between functionals is the electrons' alone. Against about 20 crystals' measurements, the mean permittivity in PBEsol was typically 10% high, in r²SCAN 4% high and in HSE06 2% off, more at narrow gaps. Our DFT code, or in a repeat VASP, gives the permittivity and the Born charges, and our own scripts impose the crystal's symmetry and the charges' sum rule, and take square roots for the indices."}, "notes": ["Our DFT code calculated the response to a field by perturbation theory in HSE06, on the structure from r²SCAN+rVV10."], "values": {"electronic_permittivity_in_HSE06": 11.94, "refractive_index_in_HSE06": 3.456, "birefringence_in_HSE06": 0}, "structure": {"cell": {"a": 6.083}, "sites": [["In", "4a", 0, 0, 0], ["As", "4c", 0.25, 0.25, 0.25]], "relaxed_in": "r²SCAN+rVV10", "starting_structure": "a measured one from the Crystallography Open Database"}, "notes_on_the_results": {"notes": ["Electronic permittivity ε∞, with the ions held: 11.94. Well below the gap and above the vibrations, the mean gives a refractive index of 3.456.", "Born charges in e, as means over directions: In +2.57, As −2.57."]}, "run_times": {"this_calculation": ["Our DFT code, HSE06 single point (2 atoms, 5×5×5 k-mesh): 4 s on 16 vCPUs (AMD EPYC).", "Our DFT code, HSE06 DFPT permittivity and Born charges with their ground state (2 atoms, 5×5×5 k-mesh, 8×8×8 non-uniform k-mesh for the field's response in a reduced basis, 3×3×3 k-mesh for the exact exchange in that response): 38 s on 16 vCPUs (AMD EPYC).", "Together these used 11 vCPU-minutes."]}}